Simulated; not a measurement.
{"formula": "Zn2CrSbO6", "space_group": "P2_1/m", "property": "magnetic ordering temperature, exchange couplings and magnons", "method": {"name": "r²SCAN+U (U = 1 eV on Cr) fit to collinear orders' energies, with a classical Monte Carlo", "program": "The DFT code and UppASD 6.0.2", "known_error": "On oxides and fluorides with a U it was mostly too low, and came within a quarter of the measured ordering temperature for 7 of 9 in our first test but only 1 of 11 in a second, where it gave 0.1 to 2 times the measured one, and it was far too high for a ferromagnetic iodide."}, "notes": ["These values belong to the calculated collinear order, which may well not be the real one, and another order would have others.", "The couplings are from the energies of collinear orders, with the relaxed crystal held. 17 runs were made, in cells of up to 40 atoms. The k-meshes have 27 to 54 points.", "The Curie–Weiss temperature is much rougher than an ordering temperature, and can have the wrong sign where couplings compete.", "A coupling's neighbours are the number of such pairs that an atom of its first site has, on average.", "With the same couplings, quantum spins S would have mean-field and Curie–Weiss temperatures (S + 1)/S times as large as these classical ones.", "With a U the couplings and magnons may still be too strong. Classical spins order too low, which can hide that in the temperature.", "The values leave out spin–orbit coupling.", "The remaining notes are on the crystal's structure and ground state.", "In our tests on oxides, the gap in r²SCAN with a U missed measured ones by 0.5 eV on average, and was about as often too wide as too narrow.", "r²SCAN+U can choose the wrong magnetic order, or give one to a crystal that really has none."], "caution": "Some of these results are doubtful; see the notes after them.", "values": {"curie_temperature_K": 7.0, "mean_field_temperature_K": 23, "curie_weiss_temperature_K": 23, "model_keeps_the_order": true, "magnon_bandwidth_meV": 7.7, "mean_spins_with_what_they_induce_μB": {"Cr": 3.0}, "chief_couplings": [{"pair": "Cr–Cr", "distance_Å": 3.8, "neighbours": 2, "J_meV": 2.48}, {"pair": "Cr–Cr", "distance_Å": 5.23, "neighbours": 2, "J_meV": 0.41}, {"pair": "Cr–Cr", "distance_Å": 6.46, "neighbours": 4, "J_meV": -0.03}, {"pair": "Cr–Cr", "distance_Å": 7.6, "neighbours": 2, "J_meV": 0.18}]}, "structure": {"cell": {"a": 5.16, "b": 7.596, "c": 5.227, "beta": 90.01}, "sites": [["Zn", "2e", 0.0116, 0.25, 0.4462], ["Zn", "2e", 0.518, 0.25, 0.9798], ["Cr", "2a", 0, 0, 0], ["Sb", "2d", 0.5, 0, 0.5], ["O", "2e", 0.6293, 0.25, 0.5761], ["O", "2e", 0.8866, 0.25, 0.0773], ["O", "4f", 0.1792, 0.0665, 0.6765], ["O", "4f", 0.3284, 0.0666, 0.1811]], "relaxed_in": "r²SCAN+U (U = 1 eV on Cr)", "starting_structure": "a calculated one from the Alexandria database"}, "ground_state": {"method": "r²SCAN+U", "program": "dft", "energy_above_hull_meV_per_atom": 93, "magnetic_order": "ferromagnetic", "kind_of_order_is_decided_in_this_method": false}, "notes_on_the_results": {"notes": ["They are fitted to E = −Σ J e·e over pairs of unit vectors, so a positive J favours parallel spins. There are 7 couplings, out to 7.6 Å, which take in those of longer bonds. Of the couplings, 3 are too small to tell from none, and taken as none. The fit has no separate term for one bond within that reach, at 7.35 Å, so its coupling is either missing or taken in by others. The fit misses the energies by 0.08 meV per spin, where those energies span 5.9 meV per spin. So large a misfit could hide weak couplings that matter, so the results are rough.", "All of one atom's couplings add up to: Cr +6.00 meV.", "In the model this order is stable against every small turn, so no spiral, canting or other order lies lower.", "In one direction its order has next to no stiffness, since its layers or chains are hardly coupled or since couplings cancel, and a lone layer or chain of such spins never quite orders. So the Monte Carlo's figure is only an estimate: the temperature at which the order spreads across the finite sample that was simulated, or across one of its layers. Whether and where the real crystal orders would depend on its anisotropy and on quantum fluctuations, which are left out.", "The magnons are from linear spin-wave theory without anisotropy, and some spins twist almost freely, at least in one direction, so no stiffness is given for the long waves.", "The remaining notes are on the crystal's structure and ground state.", "The magnetic order is undecided, since the lowest states are too close to rank with confidence.", "The gap depends on the order: in r²SCAN+U and on the same k-points, another state, with opposed spins and no net moment, has a gap that is 0.08 eV wider."]}, "run_times": {"this_property": ["r²SCAN+U single point, 16 runs (spin-polarised): from 7 s (40 atoms, 3×3×3 k-mesh) to 20 s (40 atoms, 30 k-points) on 16 vCPUs (AMD EPYC), summing to 3.6 min.", "r²SCAN+U single point (20 atoms, 54 k-points, spin-polarised): 21 s on 4 vCPUs (AMD EPYC).", "UppASD, classical Heisenberg Monte Carlo temperature scan with the model's ground state and spin waves (2 spins and 10 couplings per cell, supercells of some thousands of spins): 27 s on 16 vCPUs (AMD EPYC).", "Together these used 66 vCPU-minutes."]}}